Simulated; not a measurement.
{"formula": "Y2OCl2", "space_group": "C2/m", "property": "relaxed structure and formation energy", "method": {"name": "r²SCAN+rVV10", "program": "dft", "known_error": "On layered crystals in our tests, it missed measured formation enthalpies by 0.08 eV per atom and volumes by 1.9% on average. Its competing phases and elements may have used any of our builds. Put on one zero, their energies agreed within 0.13 meV per atom in nine of ten, but about one magnetic run in fifty ended in another state."}, "notes": ["In our tests the cohesive energies of 22 transition metals missed by 0.4 eV per atom on average, and a compound carries its elements' errors in proportion.", "A label such as Y1 counts that element's sites, in the structure's order.", "The formation energy is relative to hcp Y (ferromagnetic in r²SCAN+rVV10, unlike the real metal; the moments lower that metal by about 40 meV per Y atom), O₂ molecules and Cl₂ molecules.", "Our list of phases has no other structure of this formula, so none was compared.", "r²SCAN+rVV10 can choose the wrong magnetic order, or give one to a crystal that really has none."], "structure": {"cell": {"a": 18.514, "b": 3.809, "c": 6.633, "beta": 96.61}, "sites": [["Y", "4i", 0.1715, 0, 0.3806], ["Y", "4i", 0.3249, 0, 0.099], ["O", "4i", 0.2038, 0, 0.0698], ["Cl", "4i", 0.0836, 0, 0.6878], ["Cl", "4i", 0.422, 0, 0.8033]], "relaxed_in": "r²SCAN+rVV10", "before_relaxation": {"source": "a calculated one from the Alexandria database", "space_group": "C2/m", "cell": {"a": 19.97, "b": 3.837, "c": 6.721, "beta": 95.86}, "sites": [["Y", "4i", 0.1766, 0, 0.3832], ["Y", "4i", 0.3201, 0, 0.0964], ["O", "4i", 0.2068, 0, 0.0724], ["Cl", "4i", 0.0951, 0, 0.6924], ["Cl", "4i", 0.4109, 0, 0.7978]]}}, "values": {"formation_energy_eV_per_atom": -2.817, "energy_above_hull_meV_per_atom": 35, "cohesive_energy_eV_per_atom": 5.65, "band_gap_eV": 0.57, "density_g_per_cm3": 3.78, "volume_Å3_per_atom": 23.23, "magnetic_order": "ferrimagnetic", "kind_of_order_is_decided_in_this_method": true, "net_moment_μB_per_formula_unit": 0.0, "dimensions_of_bonding": 2, "is_polar": false, "nearest_neighbours_Å": {"Y–O": 2.21, "Y–Cl": 2.75}, "neighbours": {"Y1": "1 O at 2.21 Å, 3 Cl (1 at 2.75 and 2 at 2.76 Å) and 7 Y at 3.57 to 3.81 Å", "Y2": "3 O (1 at 2.23 and 2 at 2.24 Å), 3 Cl (1 at 2.81 and 2 at 2.82 Å) and 3 Y (2 at 3.49 and 1 at 3.57 Å)", "O": "4 Y (1 at 2.21, 1 at 2.23 and 2 at 2.24 Å)", "Cl1": "3 Y (1 at 2.75 and 2 at 2.82 Å)", "Cl2": "3 Y (2 at 2.76 and 1 at 2.81 Å)"}, "lowest_mixture_of_other_formulas": [{"formula": "YOCl", "space_group": "P4/nmm", "share_of_atoms": 0.6, "formation_energy_eV_per_atom": -3.51, "structure_is_from": "the Materials Project"}, {"formula": "Y2Cl3", "space_group": "C2/m", "share_of_atoms": 0.333, "formation_energy_eV_per_atom": -2.239, "structure_is_from": "the Materials Project"}, {"formula": "Y", "share_of_atoms": 0.067}], "energy_above_that_mixture_meV_per_atom": 35}, "notes_on_the_results": {"notes": ["DFT reaches this structure both by itself and after a learned potential has taken the relaxation's first steps. No distortion of lower symmetry was looked for, except any that an order of spins or orbitals brings, so the crystal may be unstable against one.", "The hull is built from a list of measured and predicted phases of these elements, in the same method. Most of those were relaxed by a learned potential and then loosely by DFT, which in a few left the potential's cell as it was. Unlike the crystal, the competing phases and elements weren't searched for opposed orders of spins that no one atom holds, which could lower some of them.", "Through its 1 O and 3 Cl, Y1 shares edges with 2 Y, and corners with 5 Y (Y–O/Cl–Y 87 to 107°). Through its 3 O and 3 Cl, Y2 shares edges with 6 Y, and corners with 3 Y (Y–O/Cl–Y 90 to 107°).", "The strongest bonds, judged by their lengths, form layers, and the shortest contact between those is Cl–Cl at 3.66 Å.", "Each spin is spread over several atoms or lies between them. The spin density's absolute value adds up to 0.88 μB per formula unit, and the moments within atomic spheres, without their signs, to 0.08. The state that counts as parallel spins has a net moment of 1.01 μB per formula unit.", "Whether the band gap is direct is left open, since the calculated cell, of 20 atoms, is nearly 2 copies of a smaller one, whose bands it folds together."]}, "run_times": {"relaxation_and_ground_state": ["The learned potential PET-MAD, first guess at the structure, which DFT may not use (10 atoms): 16 s on 4 vCPUs (AMD EPYC).", "r²SCAN+rVV10 single point, 3 runs (10 atoms): from 10 s (96 k-points, light settings) to 14 s (36 k-points, spin-polarised) on 4 vCPUs (Intel Xeon), summing to 38 s.", "r²SCAN+rVV10 single point, 8 runs (spin-polarised, light settings): from 5 s (10 atoms, 96 k-points) to 30 s (20 atoms, 60 k-points) on 16 vCPUs (AMD EPYC), summing to 1.9 min.", "r²SCAN+rVV10 relaxation, 6 runs (10 atoms): from 8 s (80 k-points, spin-polarised, 2 steps) to 31 s (392 k-points, spin-polarised, 2 steps) on 16 vCPUs, summing to 1.7 min.", "r²SCAN+rVV10 single point, 23 runs (spin-polarised): from 13 s (20 atoms, 40 k-points, light settings) to 7.3 min (20 atoms, 196 k-points) on 4 vCPUs (Intel Xeon), summing to 35 min.", "r²SCAN+rVV10 relaxation, 2 runs (20 atoms, spin-polarised): 52 s (196 k-points, 2 steps) and 79 s (80 k-points, 6 steps) on 16 vCPUs (Intel Xeon).", "r²SCAN+rVV10 single point with band energies, 3 runs (20 atoms, 196 k-points, spin-polarised): from 77 s (bands at 115 k-points) to 3.1 min (bands at 11 k-points) on 16 vCPUs (Intel Xeon), summing to 6.2 min.", "Together these used 5.6 vCPU-hours."]}}